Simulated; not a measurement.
{"formula": "CsCuZrS3", "space_group": "Cmcm", "property": "relaxed structure and ground state", "method": {"name": "LAK", "program": "VASP 6.6.1", "in_general": "The crystal is relaxed with density functional theory in VASP, a plane-wave PAW code, using LAK, a meta-GGA functional, with spin. DFT starts from a learned potential's guess (PET-MAD or PET-OMat) where that lies near the starting structure, and from the starting structure too where the guess goes far. A few collinear magnetic orders are tried wherever a moment survives, and the relaxation keeps the starting symmetry unless such an order lowers it. All this is at 0 K, for perfectly ordered crystals, without zero-point energy, spin–orbit coupling, a Hubbard U or long-range dispersion forces. VASP gives the energies, forces and stresses, and our own optimiser moves the atoms and the cell, with the stress corrected for the finite cutoff."}, "values": {"volume_Å3_per_atom": 24.86, "density_g_per_cm3": 4.27, "formation_energy_eV_per_atom": -1.513, "band_gap_eV": 0.99, "least_direct_gap_eV": 0.99, "magnetic_order": "none"}, "structure": {"cell": {"a": 3.839, "b": 15.58, "c": 9.976}, "sites": [["Cs", "4c", 0, 0.2589, 0.25], ["Cu", "4c", 0, 0.535, 0.25], ["Zr", "4a", 0, 0, 0], ["S", "4c", 0, 0.947, 0.25], ["S", "8f", 0, 0.3899, 0.5504]], "relaxed_in": "LAK", "starting_structure": "a calculated one from the Alexandria database", "before_relaxation": {"space_group": "Cmcm", "cell": {"a": 3.808, "b": 15.649, "c": 9.885}, "sites": [["Cs", "4c", 0, 0.2571, 0.25], ["Cu", "4c", 0, 0.532, 0.25], ["Zr", "4a", 0, 0, 0], ["S", "4c", 0, 0.9441, 0.25], ["S", "8f", 0, 0.3905, 0.5526]]}}, "notes_on_the_results": {"notes": ["Relaxed CsCuZrS₃: space group Cmcm, 12 atoms in the primitive cell, 24.86 Å³ per atom, 4.27 g/cm³", "Neighbours: Cs has 8 S (2 at 3.50, 4 at 3.61 and 2 at 3.63 Å). Cu has 4 S (2 at 2.31 and 2 at 2.36 Å) and 4 Zr at 3.19 Å [CuS₄ tetrahedron, angles 107 to 119°]. Zr has 6 S (4 at 2.62 and 2 at 2.63 Å) and 4 Cu at 3.19 Å [ZrS₆ octahedron, angles 86 to 94°]. S1 has 2 Cu at 2.36 Å (109° apart), 2 Zr at 2.63 Å and 2 Cs at 3.50 Å. S2 has 1 Cu at 2.31 Å, 2 Zr at 2.62 Å and 3 Cs (2 at 3.61 and 1 at 3.63 Å). The shortest Cs–Cs distance is 3.84 Å, Cu–Cu 3.84 Å, Zr–Zr 3.84 Å and Cs–Cu 3.98 Å.", "Formation energy: −1.513 eV per atom, from bcc Cs (space group Im-3m), fcc Cu (space group Fm-3m), hcp Zr (space group P6_3/mmc) and orthorhombic S₈ (space group Fddd).", "Magnetism: no moments survive from a start with parallel spins.", "Band gap (LAK): 0.99 eV, direct, at Γ."]}, "run_times": {"this_calculation": ["The learned potential PET-MAD, first guess at the structure, which DFT may not use (12 atoms): 10 s on 4 vCPUs (Intel Xeon).", "VASP, LAK single point, 3 runs (12 atoms): from 4.1 min (81 k-points) to 4.9 min (80 k-points) on 4 vCPUs (AMD EPYC), summing to 14 min.", "The learned potential PET-OMat, finite-difference Hessian to precondition DFT's relaxation (12 atoms): 10 s on 4 vCPUs (AMD EPYC).", "VASP, LAK relaxation (12 atoms, 48 k-points, 6 steps): 6.8 min on 16 vCPUs (AMD EPYC).", "VASP, LAK single point with band energies (12 atoms, 80 k-points, bands at 107 k-points): 10 min on 16 vCPUs (AMD EPYC).", "Together these used 5.4 vCPU-hours."]}}